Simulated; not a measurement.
{"material": "amorphous Ta₆₁Bi₂₉Al₁₀ oxide", "nominal_atomic_percent": {"Al": 3.22, "Bi": 9.32, "O": 67.85, "Ta": 19.61}, "how_its_cells_were_made": "The learned potential PET-MAD-S 1.6 cooled 6 melts of about 100 atoms (starting temperature 4100 to 4500 K) at 90 to 98 K/ps, with its pressure corrected to DFT's, to 45% of their starting temperature, and then to 300 K in a few ps. VASP, in r²SCAN+rVV10 without spin, then relaxed each glass's atoms and volume at 0 K. Springs kept the hot anions from pairing. So fast a quench leaves more disorder than a real glass has, and the composition may really crystallise or unmix.", "cell": "Number 1 of 6. One cell's values scatter about the glass's.", "atoms_in_the_cell": {"Al": 3, "Bi": 9, "O": 68, "Ta": 20}, "structure": {"method": "A learned potential's quench, last relaxed in r²SCAN+rVV10 by our DFT code.", "cubic_cell_side_angstrom": 11.132, "positions_angstrom": {"Al": [[9.94, 1.35, 7.03], [8.87, 9.51, 7.2], [0.14, 4.57, 1.55]], "Bi": [[8.25, 6.39, 8.49], [3.35, 10.29, 7.54], [5.16, 3.93, 1.75], [1.26, 3.2, 4.08], [5.43, 8.56, 2.17], [7.98, 3.64, 6.68], [1.89, 1.93, 0.85], [0.34, 4.6, 7.1], [10.19, 10.43, 2.18]], "O": [[5.32, 0.34, 7.69], [5.48, 2.4, 9.27], [11.0, 3.1, 0.3], [0.72, 3.73, 9.1], [6.45, 10.46, 2.15], [0.62, 6.9, 5.96], [1.68, 3.72, 2.11], [6.22, 7.92, 9.5], [5.08, 1.55, 3.17], [4.23, 8.24, 0.24], [11.09, 0.54, 3.79], [0.22, 5.57, 3.28], [11.04, 0.27, 0.35], [9.19, 7.05, 4.74], [0.6, 1.28, 6.44], [3.83, 0.8, 0.47], [0.95, 6.14, 8.48], [10.45, 0.94, 8.87], [6.91, 7.01, 6.33], [5.84, 2.49, 6.43], [8.93, 4.4, 9.89], [5.2, 10.52, 5.23], [3.76, 10.14, 2.92], [7.52, 6.22, 2.51], [2.49, 8.28, 8.51], [1.17, 5.48, 0.22], [6.22, 1.84, 0.48], [0.17, 9.15, 9.42], [4.22, 7.79, 5.0], [10.01, 7.83, 2.26], [5.61, 5.51, 4.53], [0.3, 9.03, 4.2], [2.29, 7.35, 3.31], [9.8, 8.05, 7.52], [4.0, 10.04, 9.55], [8.41, 2.0, 10.19], [4.83, 8.59, 7.49], [3.48, 1.57, 5.86], [2.47, 1.56, 3.24], [6.31, 10.58, 10.46], [8.1, 1.2, 7.22], [9.84, 10.7, 6.35], [6.43, 4.59, 0.21], [4.38, 5.91, 2.26], [8.22, 4.5, 4.51], [1.0, 9.47, 6.75], [6.85, 4.42, 8.52], [1.19, 9.71, 1.79], [8.68, 1.19, 2.33], [9.72, 5.33, 1.11], [2.29, 10.49, 4.82], [7.31, 9.79, 6.44], [3.01, 3.49, 10.85], [9.47, 5.37, 7.09], [3.28, 1.24, 8.82], [7.18, 8.24, 0.97], [10.33, 3.32, 2.85], [7.09, 3.17, 2.64], [9.54, 2.34, 5.35], [3.26, 3.91, 7.87], [9.88, 3.01, 7.76], [6.69, 8.16, 4.09], [2.84, 4.71, 4.64], [7.28, 1.18, 4.47], [3.59, 6.18, 9.67], [8.96, 10.01, 0.21], [8.59, 9.89, 8.91], [8.85, 7.44, 10.46]], "Ta": [[6.61, 0.65, 6.21], [8.83, 6.89, 1.22], [4.23, 7.98, 9.59], [2.1, 9.21, 3.24], [8.79, 2.75, 3.65], [4.19, 2.39, 7.54], [7.39, 6.28, 4.38], [10.26, 10.56, 9.99], [0.43, 10.88, 5.43], [0.66, 7.99, 7.84], [10.96, 7.1, 4.23], [7.03, 3.35, 10.09], [6.74, 1.13, 2.22], [4.82, 0.66, 10.12], [7.45, 9.12, 10.4], [5.82, 8.54, 5.87], [3.82, 6.13, 4.04], [10.09, 2.92, 9.8], [2.16, 4.9, 9.95], [3.81, 0.6, 4.19]]}}, "density": {"method": "The volume that VASP's r²SCAN+rVV10 gave after the learned potential's quench.", "known_error": "It was 4% from the measured density (root mean square) in 45 oxide glasses and dense films.", "g_per_cm3": 8.03}, "thermal_conductivity": {"method": "Calculated by the harmonic theory of Allen and Feldman, in r²SCAN+rVV10 without spin, by our plane-wave PAW DFT code. That relaxed the cell's atoms again at its volume, to 0.003 eV/Å, and found its force constants by perturbation theory, at 500 eV and Γ. They were interpolated to 4×4×4 wavevectors, with the long-ranged forces of the Born charges. A mode's diffusivity sums its couplings to the others by the heat flux, and we gave that sum's delta function a Gaussian's standard deviation of 1.1 meV, which is four spacings of the lower half of the modes. The modes have Bose–Einstein statistics, and the structure is frozen at every temperature. Anharmonicity, the long free paths of sound waves, any electrons' heat and a film's interfaces are left out.", "known_error": "It usually reads low, and it failed its check on films. For about 55 bulk oxide glasses at room temperature, it gave a median 0.8 of the measured value, and 0.65 to 1.1 for eight in ten. About a quarter of those were measured as diffusivities, which we multiplied by our own heat capacities. For 19 oxide and nitride films the median was 0.8 too, but that range was 0.5 to 1.6, and it predicted the changes between one laboratory's films no better than assuming none. In–Zn and In–Ga–Zn oxides read 0.45 to 0.75, and no oxide of Hf or Zr could be checked. Other temperatures are nearly unchecked, and the cold values can be much lower still, as Si₃N₄'s was at 100 K.", "at_300_k_w_per_m_k": 0.663, "along_x_y_and_z_at_300_k_w_per_m_k": [0.679, 0.663, 0.648], "by_temperature_w_per_m_k": {"100 K": 0.322, "150 K": 0.446, "200 K": 0.541, "250 K": 0.612, "300 K": 0.663, "400 K": 0.73, "500 K": 0.769, "600 K": 0.792}}, "dielectric_response": {"method": "Perturbation theory in r²SCAN+rVV10 by our DFT code, on a shifted 2×2×2 mesh, with the ions' part from the harmonic modes at Γ. One soft mode can dominate that part in a cell.", "known_error": "These weren't themselves checked against measurements. In 356 oxide cells both constants were a median 2% above those of a method in VASP, whose static constant erred by about 25% against measured oxides. That one was 1.6 to 1.8 times too high for five of nine films with much La or Zr, and only 0.4 to 0.6 of the four highest measured constants, those of Nb₂O₅, SrTa₂O₆, LaLuO₃ and a bismuth borate.", "electronic_dielectric_constant": 4.63, "static_dielectric_constant": 27.7, "mean_born_charges_e": {"Al": 3.46, "Bi": 4.6, "O": -2.52, "Ta": 5.98}}, "run_times": ["r²SCAN+rVV10 relaxation, perturbation theory with a field and Allen–Feldman sums in our DFT code (100 atoms): 559 s on 16 vCPUs (AMD EPYC)."]}